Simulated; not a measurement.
{"formula": "SrSn(PO4)2", "space_group": "C2/c", "property": "point defect", "of": {"defect": "Li on Sr's site"}, "method": {"name": "HSE06 supercell at one k-point, with the atoms held where r²SCAN left them after a search in PBEsol, and corrected for its size", "program": "VASP 6.6.1, with our DFT code for the band gap and the permittivities, and pydefect 0.10.1 for the correction", "known_error": "Only two deep acceptors' levels were checked, which were 0.06 and 0.13 eV deeper than measured; it binds localised holes less deeply than our study in r²SCAN, by up to 2 eV in the widest gaps."}, "notes": ["Charges from +1 to −1 were calculated, in a supercell of 96 atoms whose images lie 9.7 Å apart. There, at one mean-value k-point, away from Γ, VASP relaxed nine defect structures with PBEsol, and then, with r²SCAN, the best at each charge that the defect held. A relaxation stops, often at its first step in the second functional, once it is predicted to gain under 4 meV more in the first or 8 meV in the second, and that gain is counted. One that runs out of steps may have up to 50 meV left. The size correction (after Kumagai and Oba) uses a static permittivity of 6.5 to 9.5 by axis.", "Only the nearest neighbours are listed, so longer bonds may be left out.", "The remaining notes are on the crystal's structure and ground state.", "The gap in r²SCAN is typically 20 to 30% too narrow, by our tests."], "caution": "Some of these results are doubtful; see the notes after them.", "structure": {"cell": {"a": 16.746, "b": 5.24, "c": 8.133, "beta": 115.98}, "sites": [["Sr", "4e", 0, 0.6796, 0.25], ["Sn", "4c", 0.25, 0.25, 0], ["P", "8f", 0.1416, 0.2383, 0.258], ["O", "8f", 0.0513, 0.2801, 0.1012], ["O", "8f", 0.1416, 0.0197, 0.8544], ["O", "8f", 0.1584, 0.459, 0.3983], ["O", "8f", 0.2209, 0.2297, 0.2127]], "relaxed_in": "r²SCAN", "starting_structure": "a measured one from the Crystallography Open Database"}, "values": {"host_band_gap_eV": 5.83, "stable_charges": [0, -1], "further_charges_may_be_stable": true, "transition_levels": [{"charges": "0/-1", "above_valence_band_eV": 0.69, "below_conduction_band_eV": 5.13}]}, "ground_state": {"method": "r²SCAN", "program": "our DFT code", "energy_above_hull_meV_per_atom": 0, "magnetic_order": "none"}, "notes_on_the_results": {"notes": ["VASP then ran HSE06 on two of the defect's structures and on the perfect cell, with the atoms held. Those are the states that were stable in r²SCAN or might become so, and the hybrid hasn't tested any other charge. The valence-band top is the perfect cell's highest level, moved by r²SCAN's step from its k-point to the true top, and the gap of 5.8 eV is HSE06's by our DFT code. These values leave out spin–orbit coupling, which hardly changes the ground state's gap.", "As the Fermi level rises through the gap, the defect's charge goes from 0 to −1. (0/−1) lies 0.69 eV above the valence-band top and 5.13 eV below the conduction-band bottom. No positive state was found to be stable in the gap (but no starting structure put a second hole into the first one's distortion).", "Counting from the valence-band top, the study from r²SCAN's energies, in the same gap, has (0/−1) at 1.65 eV. That study's energy at a charge of 0 isn't plain r²SCAN's, whose self-interaction tends to spread a carrier. The trapped hole's energy is taken from its orbital, as calculated in the same structure without that carrier.", "At a charge of −1, it has 3 O at 1.92 to 2.13 Å, where Sr had 8 O at 2.61 to 2.74 Å (of which 5 O are now 2.95 to 3.85 Å away), and lies 1.1 Å off the site. At a charge of 0, with one unpaired electron and 73% of the atoms' spin on one O, it has 5 O at 1.88 to 2.84 Å, where Sr had 8 O at 2.61 to 2.74 Å (of which 3 O are now 3.19 to 3.82 Å away), and lies 1.1 Å off the site.", "With self-interaction taken out, the study in r²SCAN traps a hole 1.65 eV from the valence-band top, at a charge of 0. Methods can differ by half an eV or more on such a carrier, even on one structure.", "HSE06 often makes so wide a gap too narrow, by a few tenths of an eV or, in the widest, by over 2 eV, so levels may lie further from one edge or both than is given, and one just inside the true gap may be missed."]}, "run_times": {"this_property": ["Our DFT code, r²SCAN single point (24 atoms, 36 k-points): 17 s on 4 vCPUs (AMD EPYC).", "Our DFT code, HSE06 single point (24 atoms, 16 k-points): 40 s on 16 vCPUs (AMD EPYC).", "Our DFT code, r²SCAN single point with band energies (24 atoms, 72 k-points, bands at 4 k-points): 8 s on 16 vCPUs (AMD EPYC).", "Our DFT code, r²SCAN DFPT Γ-point phonons, permittivity and Born charges with their ground state (24 atoms, 36 k-points, further k-points of its own for the field's response): 44 s on 16 vCPUs (AMD EPYC).", "pydefect, finite-size charge corrections, 18 runs: 2 to 6 s each on 4 vCPUs, summing to 64 s.", "Its runs, timed or not, include those on the perfect crystal, and the semilocal search for the defect's structures."]}}